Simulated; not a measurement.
{"formula": "CaScNi10", "space_group": "Pmmm", "property": "relaxed structure and formation energy", "method": {"name": "r²SCAN", "program": "dft", "known_error": "On magnetic metals in our tests, it missed measured formation enthalpies by 0.08 eV per atom and volumes by 2% on average. Its competing phases and elements may have used any of our builds. Put on one zero, their energies agreed within 0.13 meV per atom in nine of ten, but about one magnetic run in fifty ended in another state."}, "notes": ["A learned potential took the relaxation's first steps, and DFT finished it. No distortion of lower symmetry was looked for, except any that an order of spins or orbitals brings, so the crystal may be unstable against one.", "The hull is built from a list of measured and predicted phases of these elements, in the same method. Most of those were relaxed by a learned potential and then loosely by DFT, which in a few left the potential's cell as it was.", "In our tests the cohesive energies of 22 transition metals missed by 0.4 eV per atom on average, and a compound carries its elements' errors in proportion.", "The states at the Fermi level are averaged over about 0.1 eV.", "A label such as Ni1 counts that element's sites, in the structure's order.", "The formation energy is relative to fcc Ca, hcp Sc (ferromagnetic in r²SCAN, unlike the real metal; the moments lower that metal by about 40 meV per Sc atom) and ferromagnetic fcc Ni.", "Our list of phases has no other structure of this formula, so none was compared.", "r²SCAN can give a metal moments that are too large, or that the real one lacks, and can choose the wrong order."], "values": {"formation_energy_eV_per_atom": -0.168, "energy_above_hull_meV_per_atom": 8, "cohesive_energy_eV_per_atom": 4.55, "band_gap_eV": 0.0, "states_at_fermi_level_per_eV_per_atom": 0.76, "unenhanced_sommerfeld_coefficient_mJ_per_K2_per_mol_of_atoms": 1.79, "density_g_per_cm3": 7.19, "volume_Å3_per_atom": 12.94, "magnetic_order": "ferromagnetic", "kind_of_order_is_decided_in_this_method": true, "net_moment_μB_per_formula_unit": 4.41, "dimensions_of_bonding": 3, "is_polar": false, "nearest_neighbours_Å": {"Ni–Ni": 2.36, "Sc–Ni": 2.68, "Ca–Ni": 2.81}, "neighbours": {"Ca": "18 Ni at 2.81 to 3.14 Å", "Sc": "18 Ni at 2.68 to 3.09 Å", "Ni1": "8 Ni at 2.36 Å and 4 Sc at 3.09 Å [icosahedron]", "Ni2": "8 Ni (4 at 2.43 and 4 at 2.44 Å) and 4 Ca at 3.09 Å [icosahedron]", "Ni3": "9 Ni at 2.36 to 2.75 Å, 2 Sc at 2.73 Å and 1 Ca at 2.83 Å", "Ni4": "9 Ni (6 at 2.38 to 2.44 and 3 at 2.75 to 2.93 Å), 1 Sc at 2.68 Å and 2 Ca at 2.81 Å", "Ni5": "8 Ni at 2.36 to 2.43 Å, 2 Sc at 3.05 Å and 2 Ca at 3.14 Å [icosahedron]"}, "shortest_distances_of_other_pairs_Å": {"Ca–Ca": 3.91, "Sc–Sc": 3.91}, "lowest_mixture_of_other_formulas": [{"formula": "ScNi4", "space_group": "C2/m", "share_of_atoms": 0.417, "formation_energy_eV_per_atom": -0.329, "structure_is_by_analogy": true}, {"formula": "Ca2Ni7", "space_group": "R-3m", "share_of_atoms": 0.375, "formation_energy_eV_per_atom": -0.105, "structure_is_from": "the Materials Project"}, {"formula": "Ni", "share_of_atoms": 0.208}], "energy_above_that_mixture_meV_per_atom": 8}, "structure": {"cell": {"a": 3.907, "b": 4.788, "c": 8.299}, "sites": [["Ca", "1a", 0, 0, 0], ["Sc", "1g", 0, 0.5, 0.5], ["Ni", "1d", 0.5, 0, 0.5], ["Ni", "1f", 0.5, 0.5, 0], ["Ni", "2q", 0, 0, 0.3408], ["Ni", "2r", 0, 0.5, 0.1768], ["Ni", "4v", 0.5, 0.2538, 0.2567]], "relaxed_in": "r²SCAN", "before_relaxation": {"source": "a calculated one, made by putting other elements into a structure from the Materials Project or the Crystallography Open Database and relaxing it with the learned potential PET-OMat", "space_group": "Pmmm", "cell": {"a": 3.942, "b": 4.819, "c": 8.346}, "sites": [["Ca", "1a", 0, 0, 0], ["Sc", "1g", 0, 0.5, 0.5], ["Ni", "1d", 0.5, 0, 0.5], ["Ni", "1f", 0.5, 0.5, 0], ["Ni", "2q", 0, 0, 0.341], ["Ni", "2r", 0, 0.5, 0.1769], ["Ni", "4v", 0.5, 0.2537, 0.2566]]}}, "notes_on_the_results": {"notes": ["The relaxed crystal is itself among the listed phases, one from Alexandria."]}, "run_times": {"relaxation_and_ground_state": ["The learned potential PET-OMat, first guess at the structure, which DFT may not use (12 atoms): 5 s on 4 vCPUs (AMD EPYC).", "r²SCAN single point, 3 runs (12 atoms): from 12 s (280 k-points, light settings) to 34 s (576 k-points) on 4 vCPUs (AMD EPYC), summing to 62 s.", "r²SCAN single point, 11 runs (12 atoms, spin-polarised): from 7 s (280 k-points, light settings) to 20 s (576 k-points) on 16 vCPUs (AMD EPYC), summing to 2.4 min.", "r²SCAN relaxation, 2 runs (12 atoms, 252 k-points): 9 s (4 steps) and 19 s (spin-polarised, 5 steps) on 16 vCPUs (AMD EPYC).", "r²SCAN single point (12 atoms, 280 k-points, spin-polarised, light settings): 6.1 min on 16 vCPUs (AMD EPYC).", "r²SCAN single point with band energies (12 atoms, 576 k-points, bands at 254 k-points, spin-polarised): 34 s on 16 vCPUs (AMD EPYC).", "Together these used 2.6 vCPU-hours."]}}